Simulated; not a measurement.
{"formula": "KCaP3O9", "space_group": "P-6c2", "property": "lattice thermal conductivity", "of": {"temperature_K": 600}, "method": {"name": "the phonons' Boltzmann equation by relaxation times, with three-phonon and isotope scattering, and wave-like tunnelling between branches, on forces from r²SCAN", "program": "The DFT code and phono3py 4.13, with our own scripts for the force constants", "known_error": "In our tests near 300 K, some in PBEsol, crystals that were too anharmonic for this method or had imaginary modes came out at 0.3 to 4 times the measured value."}, "notes": ["An element's sites are numbered in the order in which the structure lists them.", "The remaining notes are on the crystal's structure and ground state.", "The gap in r²SCAN is typically 20 to 30% too narrow, by our tests."], "caution": "Some of these results are doubtful; see the notes after them.", "structure": {"cell": {"a": 6.813, "c": 10.429}, "sites": [["K", "2a", 0, 0, 0], ["Ca", "2c", "1/3", "2/3", 0], ["P", "6k", 0.4352, 0.0641, 0.25], ["O", "6k", 0.4402, 0.3016, 0.25], ["O", "12l", 0.0541, 0.3845, 0.1275]], "relaxed_in": "r²SCAN", "starting_structure": "a measured one from the Crystallography Open Database"}, "values": {"conductivity_W_per_m_K": null}, "ground_state": {"method": "r²SCAN", "program": "dft", "energy_above_hull_meV_per_atom": 1, "magnetic_order": "none"}, "notes_on_the_results": {"notes": ["The conductivity isn't settled, since the fitted force constants give imaginary phonons, among them one of 11i cm⁻¹ at M (in the Brillouin zone of P-6c2), with 90% of its kinetic energy on O (70% on O2 and 20% on O1), so the crystal may be unstable at 0 K in this method, though the error from the fit or the k-points can be as large in a soft mode.", "With the imaginary modes simply left out, phono3py gives 0.97 W/(m K) at 600 K, as a mean over directions, with principal values from 0.89 to 1.1. That is by relaxation times and tunnelling, and without four-phonon scattering. It may be far off, and counts as no value. In our test in DFT, five real crystals with modes of up to 110i cm⁻¹ came out at 0.3 to 1.9 times their measured conductivities.", "In its harmonic spectrum, by frozen waves, a mode at Γ or on the zone's boundary is too soft, beside the calculation's noise, to be sure of its frequency or that it's real."]}, "run_times": {"this_property": ["Drawing of randomly displaced supercells: 3 s on 4 vCPUs (AMD EPYC).", "r²SCAN single point, 44 runs: from 9 s (140 atoms, 1 k-point) to 75 s (140 atoms, 4 k-points) on 16 vCPUs, summing to 12 min.", "r²SCAN single point, 10 runs: from 7 s (84 atoms, 1 k-point) to 21 s (84 atoms, 2 k-points) on 4 vCPUs (AMD EPYC), summing to 2.7 min.", "r²SCAN DFPT permittivity and Born charges with their ground state (28 atoms, 48 k-points, further k-points of its own for the field's response): 15 s on 16 vCPUs (AMD EPYC).", "phono3py, harmonic phonons, after a fit of force constants to given forces (28 atoms, 245 q-points): 83 s on 16 vCPUs (AMD EPYC).", "phono3py, phonon Boltzmann transport by relaxation times with three-phonon scattering, after a fit of force constants to given forces (28 atoms, 245 q-points): 2.5 min on 16 vCPUs (AMD EPYC).", "Together these used 4.5 vCPU-hours."]}}